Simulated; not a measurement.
{"formula": "Sr2ZnBr6", "space_group": "P2_1/c", "property": "effective masses", "method": {"name": "r²SCAN+rVV10 without spin–orbit coupling or phonons, as the bare bands' conductivity masses, averaged over each edge's carriers at 300 K", "program": "The DFT code and BoltzTraP2 26.3.1", "known_error": "We have no test on bands as narrow as its holes', whose masses depend strongly on the functional, and whose real carriers often hop as small polarons, while in our tests the electrons' masses of 12 semiconductors were 8% off HSE06's."}, "notes": ["A carrier's mass is the harmonic mean over directions.", "The distance to the next band is the least at one k-point, among the states within 0.1 eV of the edge.", "The remaining notes are on the crystal's structure and ground state.", "The gap of a halide in r²SCAN+rVV10 is typically 25 to 35% too narrow, by our tests."], "structure": {"cell": {"a": 6.813, "b": 7.847, "c": 11.753, "beta": 124.24}, "sites": [["Sr", "4e", 0.287, 0.1101, 0.7462], ["Zn", "2a", 0, 0, 0], ["Br", "4e", 0.1375, 0.0233, 0.2495], ["Br", "4e", 0.2174, 0.694, 0.0538], ["Br", "4e", 0.3774, 0.1692, 0.0546]], "relaxed_in": "r²SCAN+rVV10", "starting_structure": "a calculated one from the Alexandria database"}, "values": {"electron_mass_mₑ": 0.6, "electron_masses_by_direction_mₑ": {"at 4° from c": 0.54, "along b": 0.56, "at 4° from the normal to the bc plane": 0.74}, "electron_density_of_states_mass_mₑ": 0.55, "effective_density_of_conduction_states_at_300_K_per_cm3": 1e+19, "conduction_bottom_at": "Γ", "distance_to_the_next_conduction_band_eV": 0.39, "hole_mass_mₑ": 3.6, "hole_masses_by_direction_mₑ": {"at 3° from the normal to the ab plane": 1.8, "at 3° from a": 6.0, "along b": 8.2}, "hole_density_of_states_mass_mₑ": 4.5, "effective_density_of_valence_states_at_300_K_per_cm3": 2.4e+20, "valence_top_at": "Γ", "distance_to_the_next_valence_band_eV": 0.0}, "ground_state": {"method": "r²SCAN+rVV10", "program": "dft", "energy_above_hull_meV_per_atom": 15, "magnetic_order": "none"}, "run_times": {"this_property": ["r²SCAN+rVV10 single point with band energies, 5 runs (18 atoms, 24 k-points): from 14 s (bands at 39 k-points) to 94 s (bands at 260 k-points) on 16 vCPUs (Intel Xeon), summing to 3.9 min.", "BoltzTraP2, band interpolation and Boltzmann transport (18 atoms, 10 bands, 533 irreducible k-points): 6 s on 4 vCPUs (AMD EPYC).", "Together these used 62 vCPU-minutes."]}}